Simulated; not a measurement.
{"formula": "Sr2LuNbO6", "space_group": "P2_1/c", "property": "Seebeck coefficient against doping and temperature", "of": {"carriers": "electrons"}, "method": {"name": "Boltzmann equation at a constant relaxation time, on HSE06's bands with spin–orbit coupling, as our own script fitted them to its levels and r²SCAN's", "program": "The DFT code and BoltzTraP2 26.3.1", "known_error": "In our only tests with gaps over 1 eV in r²SCAN, on three oxides and TiCoSb, whose gaps reach 2.2 eV, it fell short of all 14 measured coefficients, typically by a third."}, "notes": ["BoltzTraP2 interpolated the bands from 203 k-points that symmetry leaves distinct, and misses further points near the edges by about 2 meV.", "Each mass is that of one parabolic band with as many electrons and the same conductivity or Seebeck coefficient.", "The values without an axis are for grains of all orientations side by side. In so low a symmetry the axes are the conductivity's principal ones, which are found anew at each doping and temperature.", "While one sign of carrier conducts, the coefficient depends on how the relaxation time changes with energy, and not on its length. The second set of values has scattering in proportion to the density of states, which in doped crystals missed measurements by more, nearly always falling short, and sometimes had the wrong sign.", "Doping only moves the Fermi level in the static crystal's bands, which is crude at 10²¹ per cm³. Phonon drag and polarons are left out, and whether the crystal can be so doped or so heated isn't calculated.", "The remaining notes are on the crystal's structure and ground state.", "In a wide-gap oxide of Ti, V, Nb, Ta, Mo or W, the gap in r²SCAN is typically 0 to 15% below the measured edge of absorption, by our tests."], "caution": "Some of these results are doubtful; see the notes after them.", "structure": {"cell": {"a": 5.774, "b": 5.826, "c": 10.004, "beta": 125.1}, "sites": [["Sr", "4e", 0.2569, 0.0327, 0.7498], ["Lu", "2a", 0, 0, 0], ["Nb", "2d", 0.5, 0, 0.5], ["O", "4e", 0.1878, 0.0193, 0.2625], ["O", "4e", 0.2648, 0.7023, 0.0383], ["O", "4e", 0.3402, 0.2255, 0.0407]], "relaxed_in": "r²SCAN", "starting_structure": "a calculated one from the Materials Project"}, "values": {"net_doping_per_cm3": [1e+18, 1e+19, 1e+20, 1e+21], "seebeck_coefficient_microvolt_per_K": {"300 K": [-513, -322, -184, -98], "600 K": [-698, -501, -315, -152], "900 K": [-766, -568, -372, -186]}, "seebeck_coefficient_with_scattering_by_density_of_states_microvolt_per_K": {"300 K": [-413, -220, -59, -59], "600 K": [-548, -351, -172, -88], "900 K": [-642, -445, -256, -121]}, "seebeck_coefficient_by_axis_microvolt_per_K": {"best conducting": {"300 K": [-510, -318, -181, -96], "600 K": [-697, -500, -315, -154], "900 K": [-767, -569, -374, -189]}, "second": {"300 K": [-512, -322, -192, -100], "600 K": [-701, -504, -316, -149], "900 K": [-765, -567, -371, -184]}, "third": {"300 K": [-519, -327, -179, -99], "600 K": [-694, -498, -312, -153], "900 K": [-765, -567, -372, -187]}}, "conductivity_over_relaxation_time_1e18_per_ohm_m_s": {"300 K": [0.029, 0.28, 2.6, 24], "600 K": [0.025, 0.25, 2.5, 23], "900 K": [0.023, 0.23, 2.3, 22]}, "conductivity_over_relaxation_time_by_axis_1e18_per_ohm_m_s": {"best conducting": {"300 K": [0.031, 0.3, 2.7, 26], "600 K": [0.026, 0.26, 2.6, 24], "900 K": [0.024, 0.24, 2.4, 23]}, "second": {"300 K": [0.028, 0.28, 2.6, 25], "600 K": [0.025, 0.25, 2.5, 24], "900 K": [0.024, 0.24, 2.4, 22]}, "third": {"300 K": [0.027, 0.27, 2.5, 22], "600 K": [0.023, 0.23, 2.3, 21], "900 K": [0.021, 0.21, 2.1, 20]}}, "fermi_level_above_the_conduction_band_bottom_eV": {"300 K": [-0.08, -0.02, 0.06, 0.18], "600 K": [-0.25, -0.13, 0.0, 0.16], "900 K": [-0.45, -0.27, -0.08, 0.13]}, "conductivity_mass_in_electron_masses": {"300 K": [0.98, 0.99, 1.1, 1.2], "600 K": [1.1, 1.1, 1.1, 1.2], "900 K": [1.2, 1.2, 1.2, 1.3]}, "seebeck_mass_in_electron_masses": {"300 K": [1.2, 1.2, 1.8, 3.5], "600 K": [2.4, 2.5, 2.7, 3.1], "900 K": [2.7, 2.8, 2.8, 2.8]}, "highest_power_factor_over_relaxation_time_1e10_W_per_m_K2_s": {"300 K": 24, "600 K": 54, "900 K": 76}, "doping_at_that_power_factor_per_cm3": {"300 K": 8e+20, "600 K": 1e+21, "900 K": 1e+21}, "seebeck_coefficient_at_that_power_factor_microvolt_per_K": {"300 K": -112, "600 K": -152, "900 K": -186}, "gap_of_these_bands_eV": 4.83}, "ground_state": {"method": "r²SCAN", "program": "dft", "energy_above_hull_meV_per_atom": 0, "magnetic_order": "none"}, "notes_on_the_results": {"notes": ["The bands are r²SCAN's, corrected by a fit to HSE06's own levels at 62 k-points. Near the edges the fit misses a point that is left out of it by about 30 meV, on average.", "The bands have a gap of 4.83 eV, against a gap of 3.44 eV in r²SCAN with spin–orbit coupling.", "Within 0.3 eV of their bottom, the conduction bands have minima at Γ (one valley), at Γ (one valley, 0.10 eV higher), at the zone-boundary point k = (0.5, 0.5, −0.5) (one valley, 0.15 eV higher) and at Γ (one valley, 0.21 eV higher). Here k is in the reciprocal axes of the conventional cell. Near the valence band's top the fit misses one of HSE06's own levels by 155 meV. Valleys with a barrier of under 15 meV between them count as one.", "The highest power factor is sought among the dopings of 10¹⁷ to 10²¹ per cm³ that give the coefficient the carriers' own sign, and leave the Fermi level within 0.5 eV of the gap. At 600 and 900 K it is still rising at one of those limits.", "The remaining notes are on the crystal's structure and ground state.", "Learned potentials relaxed some other structures of this formula and put them higher, and DFT didn't calculate them, so one may still be lower."]}, "run_times": {"this_property": ["r²SCAN+SOC single point with band energies, 6 runs (20 atoms, 36 k-points): from 14 s (bands at 8 k-points) to 96 s (bands at 61 k-points) on 16 vCPUs, summing to 4.3 min.", "Gaussian-process model of a hybrid's correction to the bands, 5 runs: 1 to 3 s each on 4 vCPUs (AMD EPYC), summing to 10 s.", "HSE06+SOC single point with band energies, 8 runs (20 atoms, 18 k-points, light settings): from 1.9 min to 2.7 min (both of those: bands at 6 k-points) on 32 vCPUs (Intel Xeon), summing to 17 min.", "BoltzTraP2, band interpolation and Boltzmann transport (20 atoms, 26 bands, 203 irreducible k-points): 6 s on 4 vCPUs (AMD EPYC).", "BoltzTraP2, band interpolation and search for valleys (20 atoms, 26 bands, 203 irreducible k-points): 2 s on 4 vCPUs (AMD EPYC).", "Together these used 10 vCPU-hours."]}}